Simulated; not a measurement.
{"formula": "RbBS3", "space_group": "P2_1/c", "property": "point defect", "of": {"defect": "P on S's site", "site": ["S", "4e", 0.4337, 0.6772, 0.6689]}, "method": {"name": "HSE06 supercell at one k-point, with the atoms held where r²SCAN left them after a search in PBEsol, and corrected for its size", "program": "VASP 6.6.1, with our DFT code for the band gap and the permittivities, and pydefect 0.10.1 for the correction"}, "notes": ["Only the nearest neighbours are listed, so longer bonds may be left out.", "The remaining notes are on the crystal's structure and ground state.", "The gap in r²SCAN is typically 20 to 30% too narrow, by our tests."], "caution": "Some of these results are doubtful; see the notes after them.", "values": {"host_band_gap_eV": 3.47, "stable_charges": [1, 0, -1], "transition_levels": [{"charges": "+1/0", "above_valence_band_eV": 0.95, "below_conduction_band_eV": 2.52}, {"charges": "0/-1", "above_valence_band_eV": 1.33, "below_conduction_band_eV": 2.14}]}, "structure": {"cell": {"a": 7.128, "b": 11.925, "c": 5.83, "beta": 105.04}, "sites": [["Rb", "4e", 0.2412, 0.0802, 0.2976], ["B", "4e", 0.2084, 0.7317, 0.1839], ["S", "4e", 0.0557, 0.6962, 0.8731], ["S", "4e", 0.31, 0.5972, 0.348], ["S", "4e", 0.4337, 0.6772, 0.6689]], "relaxed_in": "r²SCAN", "starting_structure": "a measured one from the Crystallography Open Database"}, "ground_state": {"method": "r²SCAN", "program": "our DFT code", "energy_above_hull_meV_per_atom": 0, "magnetic_order": "none"}, "notes_on_the_results": {"notes": ["Charges from +1 to −1 were calculated, in a supercell of 60 atoms whose images lie 10.3 Å apart. There, at one mean-value k-point, away from Γ, VASP relaxed eleven defect structures with PBEsol, and then, with r²SCAN, the best at each charge that the defect held. A relaxation stops, often at its first step in the second functional, once it is predicted to gain under 4 meV more in the first or 8 meV in the second, and that gain is counted. One that runs out of steps may have up to 50 meV left. The size correction (after Kumagai and Oba) uses a static permittivity of 5.9 to 9.0 by axis. Of three sites it is on the one that is lowest at a charge of −1, by 0.63 and 1.41 eV in PBEsol. Its other charges were started only there, and on another site its levels may differ.", "VASP then ran HSE06 on three of the defect's structures and on the perfect cell, with the atoms held. Those are the states that were stable in r²SCAN or might become so, and the hybrid hasn't tested any other charge. The valence-band top is the perfect cell's highest level, moved by r²SCAN's step from its k-point to the true top, and the gap of 3.5 eV is HSE06's by our DFT code.", "As the Fermi level rises through the gap, the defect's charge goes from +1 to 0, then −1. (+1/0) lies 0.95 eV above the valence-band top and 2.52 eV below the conduction-band bottom. (0/−1) lies 1.33 eV above the valence-band top and 2.14 eV below the conduction-band bottom.", "Counting from the valence-band top, the study from r²SCAN's energies, in the same gap, has (+1/0) at 0.86 eV; (0/−1) at 1.30 eV.", "At a charge of −1, it has 1 B at 1.99 Å and 2 S at 2.13 to 2.17 Å, where S had 1 B at 1.96 Å and 1 S at 2.08 Å, and lies 0.4 Å off the site, and one S atom has moved 0.9 Å towards the defect's site. At a charge of 0, with one unpaired electron and 63% of the atoms' spin on one P, it has 1 B at 1.97 Å and 1 S at 2.08 Å, where S had 1 B at 1.96 Å and 1 S at 2.08 Å. At a charge of +1, it has 1 B at 1.94 Å and 2 S at 2.08 to 2.28 Å, where S had 1 B at 1.96 Å and 1 S at 2.08 Å, and lies 0.6 Å off the site.", "HSE06 often makes so wide a gap too narrow, by a few tenths of an eV or, in the widest, by over 2 eV, so levels may lie further from one edge or both than is given, and one just inside the true gap may be missed."], "on_the_method": {"known_error": "Only two deep acceptors' levels were checked, which were 0.06 and 0.13 eV deeper than measured."}}, "run_times": {"this_property": ["Our DFT code, r²SCAN single point (20 atoms, 24 k-points): 10 s on 4 vCPUs (Intel Xeon).", "Our DFT code, HSE06 single point with band energies (20 atoms, 24 k-points, bands at 4 k-points): 93 s on 32 vCPUs (AMD EPYC).", "Our DFT code, r²SCAN single point with band energies (20 atoms, 40 k-points, bands at 4 k-points): 23 s on 4 vCPUs (AMD EPYC).", "Our DFT code, r²SCAN DFPT Γ-point phonons, permittivity and Born charges with their ground state (20 atoms, 40 k-points, further k-points of its own for the field's response): 43 s on 16 vCPUs (AMD EPYC).", "pydefect, finite-size charge corrections, 12 runs: 2 to 4 s each on 4 vCPUs, summing to 26 s.", "Its runs, timed or not, include those on the perfect crystal, and the semilocal search for the defect's structures."]}}